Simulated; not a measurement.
{"formula": "Tl3La2NdTe6", "space_group": "C2/m", "property": "relaxed structure and formation energy", "method": {"name": "r²SCAN+rVV10", "program": "Our DFT code, and our DFT code for spin–orbit coupling"}, "notes": ["A learned potential took the relaxation's first steps, and DFT finished it. No distortion of lower symmetry was looked for, except any that an order of spins or orbitals brings, so the crystal may be unstable against one.", "The values with spin–orbit coupling rest on a further run, with no atom moved. All the others leave it out. In our tests on six compounds, our DFT code and VASP differed by 0.01 eV per atom on average in the coupling's effect on the formation energy.", "The hull is built from a list of measured and predicted phases of these elements, in the same method. Most of those were relaxed by a learned potential and then loosely by DFT, which in a few left the potential's cell as it was.", "A label such as Tl1 counts that element's sites, in the structure's order.", "Our list of phases has no other structure of this formula, so none was compared.", "Nd is calculated as trivalent, with its 4f electrons held in the core, so their moment and levels are left out. Its PAW file is pslibrary's, regenerated with an added f projector that was set by agreement with VASP.", "Without spin–orbit coupling, a narrow gap in r²SCAN+rVV10 of a compound of Sb, Te, Hg or Tl can be too wide as well as too narrow."], "structure": {"cell": {"a": 7.964, "b": 13.793, "c": 8.476, "beta": 108.25}, "sites": [["Tl", "2a", 0, 0, 0], ["Tl", "4g", 0, 0.3325, 0], ["La", "4h", 0, 0.1665, 0.5], ["Nd", "2d", 0, 0.5, 0.5], ["Te", "4i", 0.2461, 0, 0.7257], ["Te", "8j", 0.2394, 0.3354, 0.7244]], "relaxed_in": "r²SCAN+rVV10", "before_relaxation": {"source": "a calculated one from the Alexandria database", "space_group": "C2/m", "cell": {"a": 8.029, "b": 13.906, "c": 8.577, "beta": 108.18}, "sites": [["Tl", "2a", 0, 0, 0], ["Tl", "4g", 0, 0.3326, 0], ["La", "4h", 0, 0.1665, 0.5], ["Nd", "2d", 0, 0.5, 0.5], ["Te", "4i", 0.2445, 0, 0.722], ["Te", "8j", 0.2385, 0.3352, 0.721]]}}, "values": {"formation_energy_eV_per_atom": -1.299, "energy_above_hull_meV_per_atom": 0, "band_gap_eV": 1.04, "gap_is_direct": false, "least_direct_gap_eV": 1.61, "density_g_per_cm3": 6.76, "volume_Å3_per_atom": 36.84, "magnetic_order_without_4f_moments": "none", "formation_energy_with_spin_orbit_eV_per_atom": -1.261, "band_gap_with_spin_orbit_eV": 0.96, "least_direct_gap_with_spin_orbit_eV": 1.47, "dimensions_of_bonding": 3, "is_polar": false, "nearest_neighbours_Å": {"Nd–Te": 3.18, "La–Te": 3.22, "Tl–Te": 3.45}, "neighbours": {"Tl1": "6 Te (4 at 3.45 and 2 at 3.48 Å) [TlTe₆ octahedron, angles 82 to 98°]", "Tl2": "6 Te (4 at 3.45 and 2 at 3.48 Å) [TlTe₆ octahedron, angles 82 to 97°]", "La": "6 Te (2 at 3.22 and 4 at 3.23 Å) [LaTe₆ octahedron]", "Nd": "6 Te (4 at 3.18 and 2 at 3.19 Å) [NdTe₆ octahedron]", "Te1": "1 Nd at 3.19 Å, 2 La at 3.23 Å and 3 Tl (2 at 3.45 and 1 at 3.48 Å)", "Te2": "1 Nd at 3.18 Å, 2 La at 3.22 and 3.23 Å and 3 Tl (2 at 3.45 and 1 at 3.48 Å)"}, "lowest_mixture_of_other_formulas": [{"formula": "TlLaTe2", "space_group": "R-3m", "share_of_atoms": 0.667, "formation_energy_eV_per_atom": -1.321, "structure_is_by_analogy": true}, {"formula": "TlNdTe2", "space_group": "R-3m", "share_of_atoms": 0.333, "formation_energy_eV_per_atom": -1.254, "structure_is_from": "the Materials Project"}], "energy_above_that_mixture_meV_per_atom": 0}, "notes_on_the_results": {"notes": ["The earlier builds can't add it with PAW files that hold 4f electrons in the core. The two runs' gaps are 0.96 eV with the coupling and 1.05 eV without it, and the gap that is given adds that change to the ground state's own.", "Through its 6 Te, each Tl shares edges with 6 Tl, 4 La and 2 Nd, and corners with 4 La and 2 Nd. Through its 6 Te, La shares edges with 6 Tl, 3 La and 3 Nd, and corners with 6 Tl. Through its 6 Te, Nd shares edges with 6 Tl and 6 La, and corners with 6 Tl.", "The formation energy is relative to hcp Tl, double hcp La, double hcp Nd and trigonal Te.", "Formation energies here have false steps from one lanthanide to the next. The energy above the hull mostly cancels these steps. These calculations overstate the lanthanides' contraction. In our r²SCAN tests against measured cells, insulators' volumes were typically 2% too large with Pr or Nd and 1 to 2% too small with Dy to Tm, against 0.5% too large with Y, La or Lu.", "No moments survive from a start with parallel spins.", "The band gap is indirect, from the zone-boundary point k = (0, 0, 0.5) to the zone-boundary point k = (0.5, 0.5, −0.5). The least direct gap lies at the zone-boundary point k = (0, 0, 0.5). Here k is in the reciprocal axes of the conventional cell."], "on_the_method": {"known_error": "On compounds with a large volume per atom in our tests, it missed measured formation enthalpies by 0.06 eV per atom and volumes by 1.7% on average. Its competing phases and elements may have used any of our builds. Put on one zero, their energies agreed within 0.13 meV per atom in nine of ten, but about one magnetic run in fifty ended in another state."}}, "run_times": {"relaxation_and_ground_state": ["The learned potential PET-OMat, first guess at the structure, which DFT may not use (12 atoms): 15 s on 4 vCPUs (Intel Xeon).", "Our DFT code, r²SCAN+rVV10 single point (12 atoms, 3×3×3 k-mesh, spin-polarised): 33 s on 4 vCPUs (Intel Xeon).", "Our DFT code, r²SCAN+rVV10 relaxation, 2 runs (12 atoms): 17 s (100 k-points, 2 steps) and 18 s (3×3×3 k-mesh, 6 steps) on 16 vCPUs (Intel Xeon).", "Our DFT code, r²SCAN+rVV10 single point with band energies, 2 runs (12 atoms, 3×3×3 k-mesh): 21 s (bands at 74 k-points) and 22 s (bands at 81 k-points) on 16 vCPUs (Intel Xeon).", "Our DFT code, r²SCAN+rVV10 single point with band energies (12 atoms, 16 k-points, bands at 11 k-points): 28 s on 4 vCPUs (Intel Xeon).", "Our DFT code, r²SCAN+rVV10+SOC single point with band energies (12 atoms, 16 k-points, bands at 11 k-points, with a search for the band edges over many further k-points): 2.1 min on 4 vCPUs (Intel Xeon).", "Together these used 34 vCPU-minutes."]}}